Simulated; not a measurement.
{"formula": "Ti6Rh7Al16", "space_group": "Fm-3m", "property": "magnetic ground state among collinear orders", "method": {"name": "r²SCAN", "program": "dft", "known_error": "On metals with no moment on V to Ni or in an f shell in our tests, it told rightly whether a magnet has a net moment or is an antiferromagnet in 4 of 7, gave moments to 7 of 18 that have no magnetic order, and made weak magnets' moments several times too large. Its competing phases and elements may have used one too. Put on one zero, their energies agreed within 0.13 meV per atom in nine of ten, but about one magnetic run in fifty ended in another state."}, "notes": ["The moments are spins alone, and a site's is that within a sphere whose radius is about 0.4 of its atom's shortest bond."], "caution": "Some of these results are doubtful; see the notes after them.", "values": {"magnetic_order": "ferromagnetic", "kind_of_order_is_decided_in_this_method": false, "net_moment_μB_per_formula_unit": 0.69, "magnetisation_T": 0.019, "site_moments_μB": {"Ti": 0.08}, "spin_polarisation_at_fermi_level_percent": -8}, "structure": {"cell": {"a": 12.044}, "sites": [["Ti", "24e", 0.321, 0, 0], ["Rh", "4a", 0, 0, 0], ["Rh", "24d", 0, 0.25, 0.25], ["Al", "32f", 0.1199, 0.1199, 0.1199], ["Al", "32f", 0.341, 0.341, 0.341]], "relaxed_in": "r²SCAN", "starting_structure": "a calculated one from the Materials Project"}, "ground_state": {"method": "r²SCAN", "program": "dft", "energy_above_hull_meV_per_atom": 19}, "notes_on_the_results": {"notes": ["The polarisation is averaged over about 0.1 eV, and is negative since it favours the minority spin.", "The magnetic order is undecided, since the lowest states are too close to rank with confidence. One of them has no moments, and the values are for another. DFT often gives a metal weak moments that the real one lacks, so this one's may not be real.", "This is the lowest state found from eight collinear starts. With the full k-points, and relaxed only where that promised a gain, the best other state, which has no moments, lies 0.2 meV per Ti higher."]}}